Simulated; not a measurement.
{"formula": "Mg17In12", "space_group": "I-43m", "property": "optical response and colour of a metal", "method": {"name": "r²SCAN", "program": "dft", "known_error": "In our tests on 21 metals, its reflectance near 633 nm missed the measured one by 4 percentage points in the median, but by 19 to 28 in copper, TiN and AuAl₂, and in an earlier test by 38 in VN."}, "notes": ["The spectrum is that of independent particles, without local fields or spin–orbit coupling. The free electrons' damping isn't calculated, but taken as 0.1 eV. The transitions between bands are smeared by 0.1 eV, and their lifetimes, which would smooth peaks and dips, are left out.", "A reflectance is a flat surface's at normal incidence, and the colour is that of its mirror reflection in daylight. They and ε are means over polarisations. The film is free-standing and has that mean ε, and the sunlight is AM1.5G. The sphere is far smaller than the wavelength, and a value for a range is a mean over photon energy.", "The lowest plasmon is taken as the first energy at which ε₁ rises through zero with an ε₂ under 2, or under 5 if that zero is sharp. The strongest peak of energy loss can lie far higher. Over 8 eV ε₁ often grazes zero, so the plasmon can be many eV wide, and another zero could have counted. Its energy hasn't been tested against measurement."], "structure": {"cell": {"a": 11.034}, "sites": [["Mg", "2a", 0, 0, 0], ["Mg", "8c", 0.1682, 0.1682, 0.1682], ["Mg", "24g", 0.1428, 0.1428, 0.4544], ["In", "24g", 0.094, 0.094, 0.711]], "relaxed_in": "r²SCAN", "starting_structure": "a calculated one from the Alexandria database"}, "values": {"unscreened_plasma_energy_of_free_electrons_eV": 3.98, "lowest_plasmon_eV": 11.41, "interband_onset_eV": null, "reflectance_percent": {"450 nm": 86, "550 nm": 85, "633 nm": 84, "650 nm": 84}, "permittivity_at_633_nm": {"ε1": -37, "ε2": 25}, "interband_ε2": {"0.5 eV": 216, "0.75 eV": 137, "1 eV": 82, "1.25 eV": 64, "1.5 eV": 51, "2 eV": 23, "3 eV": 6.1, "5 eV": 1.1}, "plasmonic_quality_−ε1/ε2_at_633_nm": 1.5, "colour_CIELAB": {"L*": 94, "a*": 0, "b*": 0, "C*": 1}, "sunlight_absorbed_by_an_opaque_piece_percent": 16, "daylight_through_a_10_nm_film_percent": 14, "absorption_of_a_small_sphere_in_water_um2_per_um3": {"400 to 700 nm": 5.4, "700 to 1350 nm": 1.7}, "mean_interband_ε2_from_800_to_2500_nm": 101}, "ground_state": {"method": "r²SCAN", "program": "dft", "energy_above_hull_meV_per_atom": 47, "magnetic_order": "none"}, "notes_on_the_results": {"notes": ["With the transitions between bands, the lowest plasmon lies at 11.41 eV, where the mean ε₁ rises through zero and ε₂, with the free electrons' part, is 0.08.", "The mean ε₂ of the transitions between bands is already over 1 at 0.3 eV, the lowest energy that is looked at, so no onset is given. A clear window, in which it stays under 1 just above the plasmon, is looked for only where the plasmon lies under 5 eV.", "The absorption of a small sphere of it in water has no strong, clear peak between 0.5 and 5 eV, but rises to 125 μm² per μm³ by 5 eV. The sphere's plasmon needs ε₁ near −3.5 and a small ε₂."]}, "run_times": {"this_property": ["r²SCAN single point with independent-particle optics (29 atoms, 5×5×5 k-mesh, 355 bands, k·p interpolation between the k-points): 1.8 min on 16 vCPUs (Intel Xeon)."]}}